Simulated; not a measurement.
{"material": "amorphous Sc₀.₇Y₀.₃O₁.₅ on 4H-SiC", "family": "amorphous insulators on GaN and silicon carbide", "design": {"channel": "4H-SiC", "host": "Sc", "guest": "Y", "share": 0.3, "nitrogen": 0}, "what": "one periodic stack of amorphous Sc₀.₇Y₀.₃O₁.₅ and 4H-SiC(0001), with two interfaces", "formula": "Sc28Y12C120H24O72Si120", "method": "Quenched from the melt with the learned potential PET-MAD, and partly relaxed in r²SCAN with the channel's inner planes held. The barriers use this stack's line-up, HSE06 edges for the channel, and dielectric-dependent PBE0 edges for the vibrating glass. The channel is two mirrored halves, whose backs are capped with hydrogen and face each other across a gap.", "check_against_measurements": {"summary": "Barriers for holes were compared with 18 photoemission values from three groups, mostly of simple oxides on GaN. A change of insulator within one group's values was 0.63 eV off, against 1.03 eV for predicting no change, but among the metal oxides alone it was hardly better than predicting no change. Barriers for electrons failed the same check (1.6 eV off, no better than no change), and oxynitrides, the interface's own dipole and the other properties are unchecked.", "properties": {"barrier for holes": {"bar": "missed, with an error in a change of 0.63 eV, where 0.5 was allowed and predicting no change gives 1.03", "least_change_taken_as_resolved": "0.65 eV"}}, "failed": {"barrier for electrons": "an error in a change of 1.63 eV, against a bar of 0.50 and 1.60 for predicting no change"}}, "known_limit": "Against 12 measured cases on GaN and SiC, ten of this method's conduction edges were within about 0.8 eV, as often high as low. MgO's was about 3 eV too low, and that of an oxide of Al and Ti 1.5 eV too high. So a change in the barrier for electrons between insulators was no better than predicting none.", "caveats": ["By our own rule, a cell is partly crystallised if its cations' strongest Bragg peak is over half a perfect crystal's. Glassy ones have 0.15 to 0.4 of it, and some lie between.", "The hybrid's gaps of these glasses can miss those of real films by about 2 eV either way. Silica's is 9.9 eV against a measured 8.9 (Afanas'ev and Stesmans, 2000), and MgO's barriers on GaN are 2.3 eV for holes and 0.1 for electrons, against a measured 1.2 and 2.8 (Supardan and colleagues, 2019)."], "quench_ps": 13.8, "partly_crystallised": false, "strongest_bragg_peak_of_the_cations": 0.236, "barriers_ev": {"electrons": 0.307, "holes": 2.379}, "r2scan_gap_at_one_k_point_ev": 2.466, "largest_force_left_ev_angstrom": 0.088, "structure_from_learned_potential": {"lattice_angstrom": [[9.228, 5.328, 0.0], [-9.228, 5.328, 0.0], [0.0, 0.0, 45.446]], "sites_fractional": [["Si", 0.0016, 0.5039, 0.6041], ["Si", 0.1702, 0.8377, 0.6046], ["Si", 0.0039, 0.0021, 0.6021], ["Si", 0.1629, 0.3311, 0.6026], ["Si", 0.3312, 0.6645, 0.6043], ["Si", 0.3352, 0.1723, 0.6044], ["Si", 0.5006, 0.5056, 0.604], ["Si", 0.6657, 0.8391, 0.6034], ["Si", 0.5005, 0.0067, 0.6034], ["Si", 0.6669, 0.3405, 0.6032], ["Si", 0.8362, 0.6739, 0.6026], ["Si", 0.8315, 0.1742, 0.6015], ["C", 0.1684, 0.6698, 0.5902], ["C", 0.3343, 0.0047, 0.59], ["C", 0.1683, 0.1684, 0.5889], ["C", 0.3324, 0.5002, 0.5898], ["C", 0.4976, 0.836, 0.5903], ["C", 0.5011, 0.3394, 0.5897], ["C", 0.6674, 0.6719, 0.5898], ["C", 0.8345, 0.0047, 0.5898], ["C", 0.6647, 0.1723, 0.5888], ["C", 0.8345, 0.505, 0.5897], ["C", 0.0029, 0.8357, 0.5889], ["C", 0.0001, 0.3376, 0.5888], ["Si", 0.1671, 0.6672, 0.5483], ["Si", 0.3333, 0.0008, 0.5482], ["Si", 0.1673, 0.1669, 0.5476], ["Si", 0.3332, 0.5, 0.548], ["Si", 0.4991, 0.8335, 0.5481], ["Si", 0.5, 0.3344, 0.548], ["Si", 0.6666, 0.6673, 0.5479], ["Si", 0.8335, 0.0006, 0.5478], ["Si", 0.6658, 0.1677, 0.5474], ["Si", 0.8335, 0.5008, 0.5479], ["Si", 0.0008, 0.8335, 0.5476], ["Si", 0.0002, 0.3344, 0.5475], ["C", 0.1667, 0.5, 0.5339], ["C", 0.3333, 0.8333, 0.5339], ["C", 0.1667, 1.0, 0.5339], ["C", 0.3333, 0.3333, 0.5339], ["C", 0.5, 0.6667, 0.5339], ["C", 0.5, 0.1667, 0.5339], ["C", 0.6667, 0.5, 0.5339], ["C", 0.8333, 0.8333, 0.5339], ["C", 0.6667, 1.0, 0.5339], ["C", 0.8333, 0.3333, 0.5339], ["C", 0.0, 0.6667, 0.5339], ["C", 0.0, 0.1667, 0.5339], ["Si", 0.1667, 0.5, 0.4922], ["Si", 0.3333, 0.8333, 0.4922], ["Si", 0.1667, 1.0, 0.4922], ["Si", 0.3333, 0.3333, 0.4922], ["Si", 0.5, 0.6667, 0.4922], ["Si", 0.5, 0.1667, 0.4922], ["Si", 0.6667, 0.5, 0.4922], ["Si", 0.8333, 0.8333, 0.4922], ["Si", 0.6667, 1.0, 0.4922], ["Si", 0.8333, 0.3333, 0.4922], ["Si", 0.0, 0.6667, 0.4922], ["Si", 0.0, 0.1667, 0.4922], ["C", 0.1667, 0.6667, 0.4783], ["C", 0.3333, 0.0, 0.4783], ["C", 0.1667, 0.1667, 0.4783], ["C", 0.3333, 0.5, 0.4783], ["C", 0.5, 0.8333, 0.4783], ["C", 0.5, 0.3333, 0.4783], ["C", 0.6667, 0.6667, 0.4783], ["C", 0.8333, 0.0, 0.4783], ["C", 0.6667, 0.1667, 0.4783], ["C", 0.8333, 0.5, 0.4783], ["C", 0.0, 0.8333, 0.4783], ["C", 0.0, 0.3333, 0.4783], ["Si", 0.1667, 0.6667, 0.4368], ["Si", 0.3333, 0.0, 0.4368], ["Si", 0.1667, 0.1667, 0.4368], ["Si", 0.3333, 0.5, 0.4368], ["Si", 0.5, 0.8333, 0.4368], ["Si", 0.5, 0.3333, 0.4368], ["Si", 0.6667, 0.6667, 0.4368], ["Si", 0.8333, 0.0, 0.4368], ["Si", 0.6667, 0.1667, 0.4368], ["Si", 0.8333, 0.5, 0.4368], ["Si", 0.0, 0.8333, 0.4368], ["Si", 0.0, 0.3333, 0.4368], ["C", 1.0, 0.5, 0.4231], ["C", 0.1667, 0.8333, 0.4231], ["C", 0.0, 0.0, 0.4231], ["C", 0.1667, 0.3333, 0.4231], ["C", 0.3333, 0.6667, 0.4231], ["C", 0.3333, 0.1667, 0.4231], ["C", 0.5, 0.5, 0.4231], ["C", 0.6667, 0.8333, 0.4231], ["C", 0.5, 1.0, 0.4231], ["C", 0.6667, 0.3333, 0.4231], ["C", 0.8333, 0.6667, 0.4231], ["C", 0.8333, 0.1667, 0.4231], ["Si", 1.0, 0.5, 0.3814], ["Si", 0.1667, 0.8333, 0.3814], ["Si", 0.0, 0.0, 0.3814], ["Si", 0.1667, 0.3333, 0.3814], ["Si", 0.3333, 0.6667, 0.3814], ["Si", 0.3333, 0.1667, 0.3814], ["Si", 0.5, 0.5, 0.3814], ["Si", 0.6667, 0.8333, 0.3814], ["Si", 0.5, 1.0, 0.3814], ["Si", 0.6667, 0.3333, 0.3814], ["Si", 0.8333, 0.6667, 0.3814], ["Si", 0.8333, 0.1667, 0.3814], ["C", 0.1667, 0.6667, 0.3675], ["C", 0.3333, 0.0, 0.3675], ["C", 0.1667, 0.1667, 0.3675], ["C", 0.3333, 0.5, 0.3675], ["C", 0.5, 0.8333, 0.3675], ["C", 0.5, 0.3333, 0.3675], ["C", 0.6667, 0.6667, 0.3675], ["C", 0.8333, 0.0, 0.3675], ["C", 0.6667, 0.1667, 0.3675], ["C", 0.8333, 0.5, 0.3675], ["C", 0.0, 0.8333, 0.3675], ["C", 0.0, 0.3333, 0.3675], ["H", 0.1667, 0.6667, 0.344], ["H", 0.3333, 0.0, 0.344], ["H", 0.1667, 0.1667, 0.344], ["H", 0.3333, 0.5, 0.344], ["H", 0.5, 0.8333, 0.344], ["H", 0.5, 0.3333, 0.344], ["H", 0.6667, 0.6667, 0.344], ["H", 0.8333, 0.0, 0.344], ["H", 0.6667, 0.1667, 0.344], ["H", 0.8333, 0.5, 0.344], ["H", 0.0, 0.8333, 0.344], ["H", 0.0, 0.3333, 0.344], ["Si", 0.0042, 0.5011, 0.9998], ["Si", 0.1602, 0.8332, 0.9999], ["Si", 0.9956, 0.9995, 0.9997], ["Si", 0.1692, 0.3341, 0.9986], ["Si", 0.3348, 0.6661, 0.9995], ["Si", 0.3355, 0.1649, 0.9997], ["Si", 0.5001, 0.4978, 0.9999], ["Si", 0.6673, 0.8361, 0.0], ["Si", 0.4957, 0.9955, 0.001], ["Si", 0.668, 0.3314, 0.0003], ["Si", 0.8316, 0.6641, 0.9995], ["Si", 0.8356, 0.1692, 0.0035], ["C", 0.1685, 0.6688, 0.0131], ["C", 0.3302, 0.9976, 0.0141], ["C", 0.1672, 0.1661, 0.0124], ["C", 0.3338, 0.4998, 0.0135], ["C", 0.4994, 0.8315, 0.0139], ["C", 0.5013, 0.3325, 0.0137], ["C", 0.6654, 0.6669, 0.0133], ["C", 0.832, 0.9999, 0.0148], ["C", 0.6639, 0.1638, 0.0145], ["C", 0.835, 0.4985, 0.0134], ["C", 0.9964, 0.8333, 0.0139], ["C", 0.0048, 0.3361, 0.0145], ["Si", 0.167, 0.6671, 0.0551], ["Si", 0.3324, 0.9996, 0.0555], ["Si", 0.1668, 0.1667, 0.0548], ["Si", 0.3332, 0.5, 0.0552], ["Si", 0.4998, 0.8327, 0.0555], ["Si", 0.5003, 0.3333, 0.0553], ["Si", 0.6664, 0.6668, 0.0551], ["Si", 0.833, 0.9994, 0.0559], ["Si", 0.6657, 0.1661, 0.0559], ["Si", 0.8337, 0.4998, 0.0552], ["Si", 0.9994, 0.8334, 0.0553], ["Si", 0.0017, 0.3344, 0.0557], ["C", 0.1667, 0.5, 0.0691], ["C", 0.3333, 0.8333, 0.0691], ["C", 0.1667, 1.0, 0.0691], ["C", 0.3333, 0.3333, 0.0691], ["C", 0.5, 0.6667, 0.0691], ["C", 0.5, 0.1667, 0.0691], ["C", 0.6667, 0.5, 0.0691], ["C", 0.8333, 0.8333, 0.0691], ["C", 0.6667, 1.0, 0.0691], ["C", 0.8333, 0.3333, 0.0691], ["C", 0.0, 0.6667, 0.0691], ["C", 0.0, 0.1667, 0.0691], ["Si", 0.1667, 0.5, 0.1108], ["Si", 0.3333, 0.8333, 0.1108], ["Si", 0.1667, 1.0, 0.1108], ["Si", 0.3333, 0.3333, 0.1108], ["Si", 0.5, 0.6667, 0.1108], ["Si", 0.5, 0.1667, 0.1108], ["Si", 0.6667, 0.5, 0.1108], ["Si", 0.8333, 0.8333, 0.1108], ["Si", 0.6667, 1.0, 0.1108], ["Si", 0.8333, 0.3333, 0.1108], ["Si", 0.0, 0.6667, 0.1108], ["Si", 0.0, 0.1667, 0.1108], ["C", 0.1667, 0.6667, 0.1247], ["C", 0.3333, 0.0, 0.1247], ["C", 0.1667, 0.1667, 0.1247], ["C", 0.3333, 0.5, 0.1247], ["C", 0.5, 0.8333, 0.1247], ["C", 0.5, 0.3333, 0.1247], ["C", 0.6667, 0.6667, 0.1247], ["C", 0.8333, 0.0, 0.1247], ["C", 0.6667, 0.1667, 0.1247], ["C", 0.8333, 0.5, 0.1247], ["C", 0.0, 0.8333, 0.1247], ["C", 0.0, 0.3333, 0.1247], ["Si", 0.1667, 0.6667, 0.1662], ["Si", 0.3333, 0.0, 0.1662], ["Si", 0.1667, 0.1667, 0.1662], ["Si", 0.3333, 0.5, 0.1662], ["Si", 0.5, 0.8333, 0.1662], ["Si", 0.5, 0.3333, 0.1662], ["Si", 0.6667, 0.6667, 0.1662], ["Si", 0.8333, 0.0, 0.1662], ["Si", 0.6667, 0.1667, 0.1662], ["Si", 0.8333, 0.5, 0.1662], ["Si", 0.0, 0.8333, 0.1662], ["Si", 0.0, 0.3333, 0.1662], ["C", 1.0, 0.5, 0.1799], ["C", 0.1667, 0.8333, 0.1799], ["C", 0.0, 0.0, 0.1799], ["C", 0.1667, 0.3333, 0.1799], ["C", 0.3333, 0.6667, 0.1799], ["C", 0.3333, 0.1667, 0.1799], ["C", 0.5, 0.5, 0.1799], ["C", 0.6667, 0.8333, 0.1799], ["C", 0.5, 1.0, 0.1799], ["C", 0.6667, 0.3333, 0.1799], ["C", 0.8333, 0.6667, 0.1799], ["C", 0.8333, 0.1667, 0.1799], ["Si", 1.0, 0.5, 0.2216], ["Si", 0.1667, 0.8333, 0.2216], ["Si", 0.0, 0.0, 0.2216], ["Si", 0.1667, 0.3333, 0.2216], ["Si", 0.3333, 0.6667, 0.2216], ["Si", 0.3333, 0.1667, 0.2216], ["Si", 0.5, 0.5, 0.2216], ["Si", 0.6667, 0.8333, 0.2216], ["Si", 0.5, 1.0, 0.2216], ["Si", 0.6667, 0.3333, 0.2216], ["Si", 0.8333, 0.6667, 0.2216], ["Si", 0.8333, 0.1667, 0.2216], ["C", 0.1667, 0.6667, 0.2355], ["C", 0.3333, 0.0, 0.2355], ["C", 0.1667, 0.1667, 0.2355], ["C", 0.3333, 0.5, 0.2355], ["C", 0.5, 0.8333, 0.2355], ["C", 0.5, 0.3333, 0.2355], ["C", 0.6667, 0.6667, 0.2355], ["C", 0.8333, 0.0, 0.2355], ["C", 0.6667, 0.1667, 0.2355], ["C", 0.8333, 0.5, 0.2355], ["C", 0.0, 0.8333, 0.2355], ["C", 0.0, 0.3333, 0.2355], ["H", 0.1667, 0.6667, 0.259], ["H", 0.3333, 0.0, 0.259], ["H", 0.1667, 0.1667, 0.259], ["H", 0.3333, 0.5, 0.259], ["H", 0.5, 0.8333, 0.259], ["H", 0.5, 0.3333, 0.259], ["H", 0.6667, 0.6667, 0.259], ["H", 0.8333, 0.0, 0.259], ["H", 0.6667, 0.1667, 0.259], ["H", 0.8333, 0.5, 0.259], ["H", 0.0, 0.8333, 0.259], ["H", 0.0, 0.3333, 0.259], ["O", 0.6956, 0.2147, 0.7542], ["Sc", 0.1725, 0.4908, 0.9306], ["O", 0.6882, 0.1268, 0.9207], ["O", 0.8603, 0.8901, 0.6896], ["O", 0.7649, 0.3072, 0.8107], ["Y", 0.6998, 0.5193, 0.8933], ["O", 0.0683, 0.2898, 0.6935], ["O", 0.9737, 0.997, 0.964], ["O", 0.6596, 0.8406, 0.6397], ["Sc", 0.1942, 0.7577, 0.8022], ["O", 0.3815, 0.6117, 0.8183], ["O", 0.3303, 0.6501, 0.6408], ["Y", 0.4584, 0.8361, 0.6698], ["O", 0.5977, 0.4305, 0.7538], ["Sc", 0.7138, 0.1689, 0.878], ["O", 0.073, 0.6045, 0.8332], ["O", 0.9908, 0.6957, 0.693], ["Sc", 0.033, 0.1567, 0.8725], ["Sc", 0.515, 0.1542, 0.9376], ["O", 0.6989, 0.0384, 0.6898], ["O", 0.1954, 0.6206, 0.7721], ["O", 0.2329, 0.5836, 0.7026], ["Sc", 0.4276, 0.3227, 0.7788], ["O", 0.7919, 0.3809, 0.8706], ["Sc", 0.0544, 0.8806, 0.6692], ["O", 0.4092, 0.9006, 0.7921], ["O", 0.6944, 0.9876, 0.7969], ["Sc", 0.529, 0.6561, 0.9383], ["O", 0.1544, 0.0201, 0.7041], ["Y", 0.5277, 0.5568, 0.728], ["O", 0.9364, 0.6814, 0.8964], ["O", 0.5229, 0.309, 0.9118], ["Sc", 0.3186, 0.7181, 0.7364], ["O", 0.8258, 0.3595, 0.6913], ["Sc", 0.6247, 0.3276, 0.8363], ["O", 0.4942, 0.4914, 0.9637], ["O", 0.1823, 0.3435, 0.9624], ["Sc", 0.8918, 0.3681, 0.7731], ["O", 0.6947, 0.7011, 0.9142], ["O", 0.4771, 0.9824, 0.9649], ["O", 0.1737, 0.8459, 0.6404], ["Sc", 0.6914, 0.3645, 0.7245], ["O", 0.8201, 0.1824, 0.6373], ["Sc", 0.8202, 0.0306, 0.9384], ["O", 0.0217, 0.0514, 0.8342], ["Y", 0.3526, 0.4473, 0.8539], ["O", 0.7547, 0.7418, 0.7437], ["Y", 0.1679, 0.0458, 0.8013], ["Y", 0.1224, 0.7286, 0.8728], ["Sc", 0.8518, 0.3314, 0.9407], ["O", 0.0148, 0.3277, 0.8042], ["O", 0.9317, 0.013, 0.9063], ["O", 0.0921, 0.8326, 0.7789], ["Y", 0.1518, 0.2212, 0.7327], ["O", 0.1287, 0.3779, 0.8615], ["O", 0.2188, 0.9231, 0.8438], ["Sc", 0.6948, 0.7109, 0.6669], ["O", 0.6729, 0.3166, 0.9642], ["O", 0.5362, 0.1374, 0.8588], ["Sc", 0.8617, 0.5328, 0.665], ["O", 0.0105, 0.9982, 0.638], ["O", 0.0147, 0.4953, 0.9634], ["O", 0.5051, 0.5151, 0.6408], ["O", 0.8297, 0.6601, 0.9643], ["O", 0.3529, 0.1665, 0.9637], ["Sc", 0.0211, 0.4369, 0.7122], ["Sc", 0.5897, 0.1108, 0.7904], ["O", 0.5556, 0.7289, 0.6955], ["Y", 0.7169, 0.9065, 0.7258], ["O", 0.2162, 0.6752, 0.9096], ["O", 0.1469, 0.3166, 0.6383], ["O", 0.472, 0.2019, 0.8064], ["O", 0.8475, 0.1809, 0.9677], ["O", 0.147, 0.8313, 0.9636], ["Sc", 0.6712, 0.1816, 0.6668], ["O", 0.0288, 0.3368, 0.7479], ["Sc", 0.9089, 0.1036, 0.8074], ["O", 0.8998, 0.5102, 0.743], ["Sc", 0.3394, 0.0848, 0.8726], ["O", 0.3268, 0.4217, 0.7561], ["O", 0.5118, 0.0175, 0.6399], ["Sc", 0.9652, 0.3876, 0.8428], ["O", 0.3357, 0.9862, 0.9102], ["Y", 0.9483, 0.7417, 0.7383], ["O", 0.2521, 0.2134, 0.8823], ["O", 0.5773, 0.4725, 0.853], ["Sc", 0.2226, 0.4525, 0.7897], ["Sc", 0.3003, 0.8285, 0.94], ["O", 0.6685, 0.3493, 0.6403], ["O", 0.8411, 0.6852, 0.6396], ["Sc", 0.2588, 0.4576, 0.6695], ["Y", 0.9274, 0.1062, 0.6655], ["O", 0.3056, 0.1449, 0.7553], ["O", 0.6669, 0.8477, 0.9633], ["O", 0.3629, 0.5075, 0.9114], ["O", 0.8555, 0.1578, 0.8527], ["Y", 0.3229, 0.2992, 0.9298], ["O", 0.3404, 0.6702, 0.9625], ["O", 0.3474, 0.1892, 0.6399], ["O", 0.6713, 0.5209, 0.6916], ["O", 0.9906, 0.3229, 0.9146], ["Sc", 0.4856, 0.3438, 0.6666], ["Sc", 0.3457, 0.0631, 0.718], ["O", 0.5249, 0.2114, 0.6963], ["O", 0.2905, 0.3181, 0.8117], ["O", 0.9968, 0.5061, 0.6398], ["O", 0.5057, 0.7474, 0.7524], ["Y", 0.935, 0.8181, 0.9311], ["Sc", 0.5131, 0.7913, 0.7951], ["O", 0.3613, 0.3817, 0.6955], ["O", 0.3724, 0.8931, 0.7127], ["O", 0.0165, 0.0804, 0.7724]]}, "structure_after_r2scan": {"lattice_angstrom": [[9.228, 5.328, 0.0], [-9.228, 5.328, 0.0], [0.0, 0.0, 45.446]], "sites_fractional": [["Si", 0.0012, 0.5015, 0.6037], ["Si", 0.1693, 0.8351, 0.6042], ["Si", 0.0034, 0.9995, 0.6018], ["Si", 0.1624, 0.329, 0.6022], ["Si", 0.3304, 0.6618, 0.6041], ["Si", 0.3342, 0.1694, 0.6039], ["Si", 0.4996, 0.5023, 0.6037], ["Si", 0.6655, 0.8363, 0.6033], ["Si", 0.4995, 0.0031, 0.6031], ["Si", 0.6664, 0.3372, 0.6028], ["Si", 0.8357, 0.671, 0.6024], ["Si", 0.8316, 0.1714, 0.6013], ["C", 0.1679, 0.6676, 0.59], ["C", 0.3338, 0.0022, 0.5898], ["C", 0.1676, 0.1662, 0.5886], ["C", 0.332, 0.4981, 0.5896], ["C", 0.4974, 0.8333, 0.5902], ["C", 0.5006, 0.3368, 0.5895], ["C", 0.6668, 0.6693, 0.5898], ["C", 0.8342, 0.0024, 0.5897], ["C", 0.6645, 0.1694, 0.5888], ["C", 0.8339, 0.5025, 0.5896], ["C", 0.0021, 0.8333, 0.5888], ["C", 0.9995, 0.3354, 0.5886], ["Si", 0.167, 0.6669, 0.5482], ["Si", 0.3332, 0.0003, 0.5481], ["Si", 0.1671, 0.1664, 0.5475], ["Si", 0.3331, 0.4995, 0.5479], ["Si", 0.4989, 0.833, 0.5481], ["Si", 0.5, 0.3339, 0.5479], ["Si", 0.6665, 0.6668, 0.5479], ["Si", 0.8335, 0.0002, 0.5478], ["Si", 0.6658, 0.1672, 0.5474], ["Si", 0.8334, 0.5004, 0.5478], ["Si", 0.0007, 0.8331, 0.5475], ["Si", 0.0, 0.334, 0.5474], ["C", 0.1667, 0.5, 0.5339], ["C", 0.3333, 0.8333, 0.5339], ["C", 0.1667, 1.0, 0.5339], ["C", 0.3333, 0.3333, 0.5339], ["C", 0.5, 0.6667, 0.5339], ["C", 0.5, 0.1667, 0.5339], ["C", 0.6667, 0.5, 0.5339], ["C", 0.8333, 0.8333, 0.5339], ["C", 0.6667, 1.0, 0.5339], ["C", 0.8333, 0.3333, 0.5339], ["C", 0.0, 0.6667, 0.5339], ["C", 0.0, 0.1667, 0.5339], ["Si", 0.1667, 0.5, 0.4922], ["Si", 0.3333, 0.8333, 0.4922], ["Si", 0.1667, 1.0, 0.4922], ["Si", 0.3333, 0.3333, 0.4922], ["Si", 0.5, 0.6667, 0.4922], ["Si", 0.5, 0.1667, 0.4922], ["Si", 0.6667, 0.5, 0.4922], ["Si", 0.8333, 0.8333, 0.4922], ["Si", 0.6667, 1.0, 0.4922], ["Si", 0.8333, 0.3333, 0.4922], ["Si", 0.0, 0.6667, 0.4922], ["Si", 0.0, 0.1667, 0.4922], ["C", 0.1667, 0.6667, 0.4783], ["C", 0.3333, 0.0, 0.4783], ["C", 0.1667, 0.1667, 0.4783], ["C", 0.3333, 0.5, 0.4783], ["C", 0.5, 0.8333, 0.4783], ["C", 0.5, 0.3333, 0.4783], ["C", 0.6667, 0.6667, 0.4783], ["C", 0.8333, 0.0, 0.4783], ["C", 0.6667, 0.1667, 0.4783], ["C", 0.8333, 0.5, 0.4783], ["C", 0.0, 0.8333, 0.4783], ["C", 0.0, 0.3333, 0.4783], ["Si", 0.1667, 0.6667, 0.4368], ["Si", 0.3333, 0.0, 0.4368], ["Si", 0.1667, 0.1667, 0.4368], ["Si", 0.3333, 0.5, 0.4368], ["Si", 0.5, 0.8333, 0.4368], ["Si", 0.5, 0.3333, 0.4368], ["Si", 0.6667, 0.6667, 0.4368], ["Si", 0.8333, 0.0, 0.4368], ["Si", 0.6667, 0.1667, 0.4368], ["Si", 0.8333, 0.5, 0.4368], ["Si", 0.0, 0.8333, 0.4368], ["Si", 0.0, 0.3333, 0.4368], ["C", 1.0, 0.5, 0.4231], ["C", 0.1667, 0.8333, 0.4231], ["C", 0.0, 0.0, 0.4231], ["C", 0.1667, 0.3333, 0.4231], ["C", 0.3333, 0.6667, 0.4231], ["C", 0.3333, 0.1667, 0.4231], ["C", 0.5, 0.5, 0.4231], ["C", 0.6667, 0.8333, 0.4231], ["C", 0.5, 1.0, 0.4231], ["C", 0.6667, 0.3333, 0.4231], ["C", 0.8333, 0.6667, 0.4231], ["C", 0.8333, 0.1667, 0.4231], ["Si", 1.0, 0.5, 0.3814], ["Si", 0.1667, 0.8333, 0.3814], ["Si", 0.0, 0.0, 0.3814], ["Si", 0.1667, 0.3333, 0.3814], ["Si", 0.3333, 0.6667, 0.3814], ["Si", 0.3333, 0.1667, 0.3814], ["Si", 0.5, 0.5, 0.3814], ["Si", 0.6667, 0.8333, 0.3814], ["Si", 0.5, 1.0, 0.3814], ["Si", 0.6667, 0.3333, 0.3814], ["Si", 0.8333, 0.6667, 0.3814], ["Si", 0.8333, 0.1667, 0.3814], ["C", 0.1667, 0.6667, 0.3675], ["C", 0.3333, 0.0, 0.3675], ["C", 0.1667, 0.1667, 0.3675], ["C", 0.3333, 0.5, 0.3675], ["C", 0.5, 0.8333, 0.3675], ["C", 0.5, 0.3333, 0.3675], ["C", 0.6667, 0.6667, 0.3675], ["C", 0.8333, 0.0, 0.3675], ["C", 0.6667, 0.1667, 0.3675], ["C", 0.8333, 0.5, 0.3675], ["C", 0.0, 0.8333, 0.3675], ["C", 0.0, 0.3333, 0.3675], ["H", 0.1667, 0.6667, 0.344], ["H", 0.3333, 0.0, 0.344], ["H", 0.1667, 0.1667, 0.344], ["H", 0.3333, 0.5, 0.344], ["H", 0.5, 0.8333, 0.344], ["H", 0.5, 0.3333, 0.344], ["H", 0.6667, 0.6667, 0.344], ["H", 0.8333, 0.0, 0.344], ["H", 0.6667, 0.1667, 0.344], ["H", 0.8333, 0.5, 0.344], ["H", 0.0, 0.8333, 0.344], ["H", 0.0, 0.3333, 0.344], ["Si", 0.0039, 0.4997, 0.9999], ["Si", 0.1601, 0.8318, 0.9998], ["Si", 0.9955, 0.9976, 0.9995], ["Si", 0.1685, 0.332, 0.9984], ["Si", 0.3346, 0.6645, 0.9995], ["Si", 0.3353, 0.1634, 0.9996], ["Si", 0.4992, 0.4956, 0.9997], ["Si", 0.6662, 0.8336, 1.0], ["Si", 0.4958, 0.9941, 0.0009], ["Si", 0.6679, 0.3303, 0.0002], ["Si", 0.8308, 0.662, 0.9993], ["Si", 0.836, 0.1678, 0.0032], ["C", 0.1684, 0.6676, 0.013], ["C", 0.3302, 0.9964, 0.0139], ["C", 0.1668, 0.1644, 0.0122], ["C", 0.3333, 0.4981, 0.0133], ["C", 0.4992, 0.8301, 0.0139], ["C", 0.5012, 0.3312, 0.0135], ["C", 0.665, 0.665, 0.013], ["C", 0.8318, 0.9984, 0.0145], ["C", 0.6643, 0.1626, 0.0143], ["C", 0.8348, 0.4975, 0.0133], ["C", 0.996, 0.8314, 0.0137], ["C", 0.0044, 0.3346, 0.0144], ["Si", 0.1671, 0.6669, 0.0551], ["Si", 0.3323, 0.9993, 0.0554], ["Si", 0.1666, 0.1663, 0.0547], ["Si", 0.3331, 0.4997, 0.055], ["Si", 0.4997, 0.8324, 0.0555], ["Si", 0.5003, 0.3331, 0.0552], ["Si", 0.6662, 0.6664, 0.055], ["Si", 0.8329, 0.9991, 0.0558], ["Si", 0.6657, 0.1658, 0.0557], ["Si", 0.8336, 0.4995, 0.0551], ["Si", 0.9993, 0.8331, 0.0552], ["Si", 0.0016, 0.3341, 0.0556], ["C", 0.1667, 0.5, 0.0691], ["C", 0.3333, 0.8333, 0.0691], ["C", 0.1667, 1.0, 0.0691], ["C", 0.3333, 0.3333, 0.0691], ["C", 0.5, 0.6667, 0.0691], ["C", 0.5, 0.1667, 0.0691], ["C", 0.6667, 0.5, 0.0691], ["C", 0.8333, 0.8333, 0.0691], ["C", 0.6667, 1.0, 0.0691], ["C", 0.8333, 0.3333, 0.0691], ["C", 0.0, 0.6667, 0.0691], ["C", 0.0, 0.1667, 0.0691], ["Si", 0.1667, 0.5, 0.1108], ["Si", 0.3333, 0.8333, 0.1108], ["Si", 0.1667, 1.0, 0.1108], ["Si", 0.3333, 0.3333, 0.1108], ["Si", 0.5, 0.6667, 0.1108], ["Si", 0.5, 0.1667, 0.1108], ["Si", 0.6667, 0.5, 0.1108], ["Si", 0.8333, 0.8333, 0.1108], ["Si", 0.6667, 1.0, 0.1108], ["Si", 0.8333, 0.3333, 0.1108], ["Si", 0.0, 0.6667, 0.1108], ["Si", 0.0, 0.1667, 0.1108], ["C", 0.1667, 0.6667, 0.1247], ["C", 0.3333, 0.0, 0.1247], ["C", 0.1667, 0.1667, 0.1247], ["C", 0.3333, 0.5, 0.1247], ["C", 0.5, 0.8333, 0.1247], ["C", 0.5, 0.3333, 0.1247], ["C", 0.6667, 0.6667, 0.1247], ["C", 0.8333, 0.0, 0.1247], ["C", 0.6667, 0.1667, 0.1247], ["C", 0.8333, 0.5, 0.1247], ["C", 0.0, 0.8333, 0.1247], ["C", 0.0, 0.3333, 0.1247], ["Si", 0.1667, 0.6667, 0.1662], ["Si", 0.3333, 0.0, 0.1662], ["Si", 0.1667, 0.1667, 0.1662], ["Si", 0.3333, 0.5, 0.1662], ["Si", 0.5, 0.8333, 0.1662], ["Si", 0.5, 0.3333, 0.1662], ["Si", 0.6667, 0.6667, 0.1662], ["Si", 0.8333, 0.0, 0.1662], ["Si", 0.6667, 0.1667, 0.1662], ["Si", 0.8333, 0.5, 0.1662], ["Si", 0.0, 0.8333, 0.1662], ["Si", 0.0, 0.3333, 0.1662], ["C", 1.0, 0.5, 0.1799], ["C", 0.1667, 0.8333, 0.1799], ["C", 0.0, 0.0, 0.1799], ["C", 0.1667, 0.3333, 0.1799], ["C", 0.3333, 0.6667, 0.1799], ["C", 0.3333, 0.1667, 0.1799], ["C", 0.5, 0.5, 0.1799], ["C", 0.6667, 0.8333, 0.1799], ["C", 0.5, 1.0, 0.1799], ["C", 0.6667, 0.3333, 0.1799], ["C", 0.8333, 0.6667, 0.1799], ["C", 0.8333, 0.1667, 0.1799], ["Si", 1.0, 0.5, 0.2216], ["Si", 0.1667, 0.8333, 0.2216], ["Si", 0.0, 0.0, 0.2216], ["Si", 0.1667, 0.3333, 0.2216], ["Si", 0.3333, 0.6667, 0.2216], ["Si", 0.3333, 0.1667, 0.2216], ["Si", 0.5, 0.5, 0.2216], ["Si", 0.6667, 0.8333, 0.2216], ["Si", 0.5, 1.0, 0.2216], ["Si", 0.6667, 0.3333, 0.2216], ["Si", 0.8333, 0.6667, 0.2216], ["Si", 0.8333, 0.1667, 0.2216], ["C", 0.1667, 0.6667, 0.2355], ["C", 0.3333, 0.0, 0.2355], ["C", 0.1667, 0.1667, 0.2355], ["C", 0.3333, 0.5, 0.2355], ["C", 0.5, 0.8333, 0.2355], ["C", 0.5, 0.3333, 0.2355], ["C", 0.6667, 0.6667, 0.2355], ["C", 0.8333, 0.0, 0.2355], ["C", 0.6667, 0.1667, 0.2355], ["C", 0.8333, 0.5, 0.2355], ["C", 0.0, 0.8333, 0.2355], ["C", 0.0, 0.3333, 0.2355], ["H", 0.1667, 0.6667, 0.259], ["H", 0.3333, 0.0, 0.259], ["H", 0.1667, 0.1667, 0.259], ["H", 0.3333, 0.5, 0.259], ["H", 0.5, 0.8333, 0.259], ["H", 0.5, 0.3333, 0.259], ["H", 0.6667, 0.6667, 0.259], ["H", 0.8333, 0.0, 0.259], ["H", 0.6667, 0.1667, 0.259], ["H", 0.8333, 0.5, 0.259], ["H", 0.0, 0.8333, 0.259], ["H", 0.0, 0.3333, 0.259], ["O", 0.6912, 0.2011, 0.7531], ["Sc", 0.1723, 0.4902, 0.9314], ["O", 0.6901, 0.1242, 0.921], ["O", 0.8567, 0.8802, 0.6895], ["O", 0.7636, 0.2907, 0.8096], ["Y", 0.6998, 0.5137, 0.8925], ["O", 0.068, 0.2778, 0.6926], ["O", 0.9731, 0.9923, 0.9636], ["O", 0.6609, 0.8365, 0.6396], ["Sc", 0.1935, 0.7408, 0.802], ["O", 0.3839, 0.5971, 0.8179], ["O", 0.3304, 0.6465, 0.6405], ["Y", 0.4583, 0.8305, 0.6696], ["O", 0.5975, 0.4205, 0.7533], ["Sc", 0.7194, 0.1633, 0.8784], ["O", 0.073, 0.5908, 0.8332], ["O", 0.989, 0.6892, 0.693], ["Sc", 0.0307, 0.1384, 0.8709], ["Sc", 0.5153, 0.1518, 0.9378], ["O", 0.6937, 0.0276, 0.6893], ["O", 0.1902, 0.6011, 0.772], ["O", 0.229, 0.5696, 0.7028], ["Sc", 0.4288, 0.3102, 0.7784], ["O", 0.7924, 0.373, 0.8689], ["Sc", 0.0527, 0.8736, 0.6689], ["O", 0.4087, 0.8837, 0.7919], ["O", 0.6969, 0.9743, 0.7936], ["Sc", 0.5269, 0.6502, 0.938], ["O", 0.1582, 0.0172, 0.7028], ["Y", 0.5252, 0.5458, 0.7276], ["O", 0.9346, 0.6762, 0.8959], ["O", 0.5229, 0.3054, 0.9112], ["Sc", 0.3126, 0.7038, 0.7364], ["O", 0.8243, 0.3506, 0.6906], ["Sc", 0.6265, 0.3144, 0.8359], ["O", 0.4922, 0.4875, 0.9634], ["O", 0.1802, 0.3391, 0.962], ["Sc", 0.8914, 0.3537, 0.772], ["O", 0.6912, 0.6933, 0.9132], ["O", 0.4781, 0.9802, 0.9648], ["O", 0.1715, 0.8404, 0.64], ["Sc", 0.6894, 0.3528, 0.724], ["O", 0.8203, 0.1769, 0.6372], ["Sc", 0.8166, 0.0237, 0.9392], ["O", 0.0192, 0.0329, 0.8331], ["Y", 0.3524, 0.4318, 0.8542], ["O", 0.7512, 0.7306, 0.7433], ["Y", 0.1714, 0.0321, 0.8009], ["Y", 0.1192, 0.716, 0.8727], ["Sc", 0.8515, 0.3302, 0.9413], ["O", 0.0136, 0.3119, 0.803], ["O", 0.926, 0.008, 0.9062], ["O", 0.094, 0.8183, 0.7784], ["Y", 0.1537, 0.2094, 0.7315], ["O", 0.1262, 0.3569, 0.8593], ["O", 0.2206, 0.9116, 0.844], ["Sc", 0.6913, 0.7018, 0.6664], ["O", 0.6734, 0.3155, 0.964], ["O", 0.54, 0.1261, 0.8589], ["Sc", 0.8607, 0.5262, 0.6647], ["O", 0.0074, 0.9917, 0.6378], ["O", 0.0147, 0.4934, 0.9636], ["O", 0.5036, 0.5093, 0.6406], ["O", 0.8272, 0.6553, 0.964], ["O", 0.3524, 0.1642, 0.9635], ["Sc", 0.0177, 0.42, 0.7114], ["Sc", 0.5898, 0.0973, 0.7896], ["O", 0.5522, 0.7184, 0.6951], ["Y", 0.7129, 0.8958, 0.7258], ["O", 0.2202, 0.6747, 0.9095], ["O", 0.1471, 0.3134, 0.6378], ["O", 0.4712, 0.1864, 0.8059], ["O", 0.8511, 0.1795, 0.9674], ["O", 0.1469, 0.8292, 0.9633], ["Sc", 0.6695, 0.1739, 0.666], ["O", 0.0182, 0.3129, 0.7464], ["Sc", 0.9098, 0.0883, 0.8059], ["O", 0.8988, 0.497, 0.7424], ["Sc", 0.3424, 0.075, 0.8726], ["O", 0.3255, 0.4081, 0.7562], ["O", 0.5092, 0.011, 0.6396], ["Sc", 0.9648, 0.3728, 0.8419], ["O", 0.3401, 0.985, 0.9108], ["Y", 0.9442, 0.7275, 0.7384], ["O", 0.2506, 0.2002, 0.8817], ["O", 0.5774, 0.4594, 0.8519], ["Sc", 0.2244, 0.4368, 0.7905], ["Sc", 0.3009, 0.8263, 0.9404], ["O", 0.6674, 0.3437, 0.6399], ["O", 0.8398, 0.6794, 0.6394], ["Sc", 0.2596, 0.4506, 0.6689], ["Y", 0.9216, 0.0943, 0.6655], ["O", 0.3084, 0.1339, 0.7547], ["O", 0.665, 0.842, 0.963], ["O", 0.3602, 0.5007, 0.9108], ["O", 0.8531, 0.1434, 0.8517], ["Y", 0.321, 0.2942, 0.9298], ["O", 0.3404, 0.6674, 0.9624], ["O", 0.3453, 0.1837, 0.6395], ["O", 0.6698, 0.512, 0.6911], ["O", 0.9905, 0.3381, 0.9129], ["Sc", 0.4842, 0.3356, 0.666], ["Sc", 0.3455, 0.0525, 0.7174], ["O", 0.5233, 0.2019, 0.6956], ["O", 0.2907, 0.3024, 0.8117], ["O", 0.9955, 0.5019, 0.6394], ["O", 0.5004, 0.7325, 0.7519], ["Y", 0.9323, 0.8117, 0.9314], ["Sc", 0.5151, 0.7772, 0.7945], ["O", 0.3604, 0.3731, 0.6952], ["O", 0.3688, 0.8803, 0.7128], ["O", 0.0215, 0.0677, 0.7717]]}, "definitions": "The barrier for holes is the channel's valence edge less the insulator's, and that for electrons is the insulator's conduction edge less the channel's. By our own rule, the glass's valence edge passes over one filled level for every 20 anions, which in oxides usually puts it 0.2 to 0.7 eV under the highest, and with nitrogen can put it further. Its conduction edge passes over up to as many empty levels that are spread over fewer than ten atoms.", "run_times": ["r²SCAN and HSE06 on the channel's crystal (8 atoms): 8 s on 16 vCPUs (Intel Xeon).", "melt, quench and vibrations of the glass with PET-MAD, 6 runs (100 atoms): 2,417 to 2,823 s each on 4 vCPUs (AMD EPYC).", "r²SCAN relaxation of the glass in the DFT code, 6 runs (100 atoms): 148 to 355 s each on 16 vCPUs (AMD EPYC, Intel Xeon).", "levels of the glass in the DFT code, once with HSE06 and twice with dielectric-dependent PBE0, 6 runs (100 atoms): 226 to 537 s each on 16 vCPUs (AMD EPYC, Intel Xeon).", "melt and quench of the insulator on the channel with PET-MAD, 10 runs (280 atoms): 1,097 to 1,661 s each on 16 vCPUs (AMD EPYC).", "r²SCAN relaxation of the stack in the DFT code, 10 runs (376 atoms): 222 to 621 s each on 16 vCPUs (AMD EPYC, Intel Xeon)."]}